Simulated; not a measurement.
{"formula": "Ca6MgCu2", "space_group": "Immm", "property": "orbital make-up of the electronic states", "method": {"name": "r²SCAN, with Löwdin's projections of the states", "program": "our DFT code", "known_error": "In our tests on 61 crystals, our DFT code and VASP agreed within 0.05 eV on a centre and 1 point on a share nine times in ten, but another choice of orbitals often changes a share by 10 to 60% of itself, and typically moves a centre by 0.1 eV, or by 0.3 for an early metal's d and 0.7 for a metal's p."}, "notes": ["Our DFT code projects the states on free atoms' orbitals, made orthogonal by Löwdin's method, and our own script averages over energy, so counts and shares are approximate.", "A shell's centre is the mean energy of the middle 80% of its filled states, over all its element's atoms, and its marks are the means around their 10% and 90% points. Its count includes its share of the bonds, so a formally empty shell has one too.", "Energies are from the Fermi level, and states are counted down to −12 eV. A shell may have gaps between its marks, so its centre is a mean and needn't be a level. Weight in a distant band can pull a mark far out, and the centre too.", "Densities of states are of both spins, and are converged to about 5%, except beside narrow peaks and in dips. Those at the Fermi level are averaged over about 0.1 eV, so beside a steep edge they take in its tail.", "The empty d shell of Ca is projected on for the shares, and not for the counts.", "The d shell of Ca is wide enough to take in part of the neighbours' states, so its weight at the Fermi level can be too high."], "caution": "Some of these results are doubtful; see the notes after them.", "structure": {"cell": {"a": 9.904, "b": 10.198, "c": 11.12}, "sites": [["Ca", "8l", 0, 0.196, 0.2438], ["Ca", "8m", 0.3178, 0, 0.3339], ["Ca", "8n", 0.2909, 0.1818, 0], ["Mg", "2a", 0, 0, 0], ["Mg", "2c", 0.5, 0.5, 0], ["Cu", "4g", 0, 0.3077, 0], ["Cu", "4j", 0.5, 0, 0.1127]], "relaxed_in": "r²SCAN", "starting_structure": "a calculated one from the Alexandria database"}, "values": {"filled_shells": {"Cu 3d": {"electrons_per_atom": 9.9, "centre_eV": -2.93, "lower_mark_eV": -3.2, "upper_mark_eV": -2.6}}, "states_at_the_fermi_level_per_eV_per_atom": 0.92, "mean_states_per_eV_per_atom_in_ranges_from_the_fermi_level": {"−1.5 to 0 eV": 0.53, "−0.3 to 0 eV": 0.75, "0 to 0.3 eV": 1.0, "0 to 1.5 eV": 0.93}, "shares_at_the_fermi_level_percent": {"Ca 3d": 56, "Cu 3d": 1, "the rest": 43}, "states_at_the_fermi_level_per_eV_per_atom_of_its_element": {"Ca 3d": 0.77, "Cu 3d": 0.052}}, "ground_state": {"method": "r²SCAN", "program": "our DFT code", "energy_above_hull_meV_per_atom": 28, "magnetic_order": "none"}, "notes_on_the_results": {"notes": ["Within 1.5 eV of the Fermi level the density of states, per eV and atom and averaged over about 0.1 eV, is highest (1.31) at +0.80 eV. It stays above half of that from −0.23 to +0.97 eV. Within 1.5 eV of the Fermi level it is lowest (0.30) at −1.35 eV.", "The rest of the states lies in shells that aren't named, such as most elements' outer s, or in no orbital, as between the atoms. At the Fermi level it is so large that the named shells are a poor description. Most metals' empty p shells aren't projected on, so their neighbours' counts and shares take in part of that weight."]}, "run_times": {"this_property": ["Our DFT code, r²SCAN single point with density of states, 2 runs (18 atoms, 5×5×5 k-mesh, 10×10×10 k-mesh for the density of states): 86 s to 2.3 min each on 16 vCPUs.", "Of these, the runs added for the analysis of the shells (methods run: r²SCAN) used 37 vCPU-minutes.", "Of these, the runs added for the analysis of the Fermi level (methods run: r²SCAN) used 23 vCPU-minutes.", "A calculation may also rest on runs that weren't added for it."]}}